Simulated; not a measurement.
{"formula": "BaCu2(PO4)2", "space_group": "P-1", "property": "dielectric response", "method": {"name": "r²SCAN finite displacements for the vibrations and the Born charges, by forces and Berry phases, and HSE06 perturbation theory for the electronic permittivity, at 0 K, in its magnetic order", "program": "dft", "known_error": "In our tests of this method on magnetic insulators in which HSE06 gave a value, most of them with a U, the electronic permittivity was typically 5% from the measured one (12 crystals, whose mean errors reached 10%), and the static one typically 7% (15, many measured at room temperature, whose mean errors reached 21%)."}, "notes": ["Perturbation theory here doesn't take r²SCAN with spin, so the electronic permittivity is HSE06's, on the same structure.", "The indices and the reflectance, at normal incidence, hold well below the gap and above the vibrations, and the polarisability is by Clausius and Mossotti's relation. A single permittivity is a mean over directions, and the single index and the reflectance follow from the mean electronic permittivity. The principal indices are listed lowest first, and the birefringence is their spread.", "Tensors have x along a and y in the plane of a and b, and a Born tensor is that of the atom at its site's listed position, with a row for each direction of the field. An element's sites are numbered in the structure's order.", "The listed frequencies are harmonic, at Γ and transverse, with each degenerate set given once. Stability away from Γ wasn't calculated.", "The remaining notes are on the crystal's structure and ground state.", "r²SCAN can choose the wrong magnetic order, or give one to a crystal that really has none."], "caution": "Some of these results are doubtful; see the notes after them.", "structure": {"cell": {"a": 9.228, "b": 9.326, "c": 10.51, "alpha": 107.01, "beta": 101.34, "gamma": 115.26}, "sites": [["Ba", "2i", 0.2269, 0.2547, 0.0271], ["Ba", "2i", 0.2595, 0.2578, 0.5024], ["Cu", "2i", 0.0137, 0.6611, 0.3051], ["Cu", "2i", 0.1434, 0.7984, 0.8128], ["Cu", "2i", 0.4204, 0.7473, 0.209], ["Cu", "2i", 0.4689, 0.8122, 0.6973], ["P", "2i", 0.21, 0.924, 0.1422], ["P", "2i", 0.2115, 0.9282, 0.6301], ["P", "2i", 0.2903, 0.555, 0.3652], ["P", "2i", 0.3016, 0.5801, 0.8734], ["O", "2i", 0.0681, 0.7918, 0.1678], ["O", "2i", 0.0606, 0.8456, 0.4885], ["O", "2i", 0.1317, 0.9146, 0.9931], ["O", "2i", 0.1459, 0.3643, 0.3014], ["O", "2i", 0.1415, 0.603, 0.84], ["O", "2i", 0.159, 0.9909, 0.7572], ["O", "2i", 0.2258, 0.392, 0.7576], ["O", "2i", 0.2334, 0.6849, 0.3552], ["O", "2i", 0.2451, 0.7867, 0.6593], ["O", "2i", 0.2878, 0.1171, 0.2514], ["O", "2i", 0.3427, 0.5722, 0.0197], ["O", "2i", 0.3775, 0.914, 0.1603], ["O", "2i", 0.3691, 0.0722, 0.6251], ["O", "2i", 0.4143, 0.572, 0.2802], ["O", "2i", 0.3992, 0.6078, 0.522], ["O", "2i", 0.459, 0.7178, 0.8652]], "relaxed_in": "r²SCAN", "starting_structure": "a calculated one from the Materials Project"}, "values": {"static_permittivity": 7.86, "electronic_permittivity": 2.84, "ionic_permittivity": 5.02, "refractive_index": 1.69, "principal_refractive_indices": [1.65, 1.69, 1.715], "birefringence": 0.065, "reflectance_below_the_gap": 0.065, "electronic_polarisability_Å3_per_formula_unit": 16.5, "static_permittivity_tensor": [[7.34, 1.14, -0.29], [1.14, 7.83, -0.41], [-0.29, -0.41, 8.41]], "electronic_permittivity_tensor": [[2.79, 0.06, 0.08], [0.06, 2.86, 0.01], [0.08, 0.01, 2.88]], "born_charges_e": [{"site": "Ba1", "mean": 2.83, "tensor": [[2.93, -0.44, 0.21], [-0.22, 2.95, 0.32], [0.13, 0.1, 2.62]]}, {"site": "Ba2", "mean": 2.83, "tensor": [[3.15, -0.06, -0.19], [-0.34, 2.64, -0.29], [0, -0.18, 2.69]]}, {"site": "Cu1", "mean": 2.04, "tensor": [[2.12, 0.3, 0.29], [0.34, 1.85, 0.25], [0.24, 0.31, 2.16]]}, {"site": "Cu2", "mean": 1.9, "tensor": [[1.58, 0.08, -0.21], [0.14, 2.12, -0.36], [-0.23, -0.3, 2.0]]}, {"site": "Cu3", "mean": 2.04, "tensor": [[1.54, 0.13, 0.16], [0.02, 2.35, -0.14], [0.01, -0.12, 2.22]]}, {"site": "Cu4", "mean": 1.93, "tensor": [[1.97, 0.28, 0.21], [0.24, 1.8, 0.27], [0.19, 0.4, 2.03]]}, {"site": "P1", "mean": 3.38, "tensor": [[3.13, 0.76, 0.51], [0.22, 3.15, 0.16], [0.79, -0.17, 3.85]]}, {"site": "P2", "mean": 3.4, "tensor": [[2.99, 0.19, 0.18], [0.94, 3.42, -0.59], [0.82, -0.22, 3.79]]}, {"site": "P3", "mean": 3.33, "tensor": [[3.0, -0.34, 0.04], [0.73, 3.17, -0.11], [0.24, -0.59, 3.83]]}, {"site": "P4", "mean": 3.36, "tensor": [[2.96, 0.71, 0.46], [0.1, 3.07, -0.05], [0.52, -0.56, 4.05]]}, {"site": "O1", "mean": -1.69, "tensor": [[-1.61, -0.75, -0.12], [-0.64, -2.09, 0.37], [-0.12, 0.44, -1.38]]}, {"site": "O2", "mean": -1.87, "tensor": [[-1.67, -0.2, -0.39], [-0.26, -1.27, -0.23], [-0.61, -0.43, -2.68]]}, {"site": "O3", "mean": -1.89, "tensor": [[-1.38, 0, -0.04], [0.02, -1.45, 0.2], [-0.06, 0.45, -2.83]]}, {"site": "O4", "mean": -1.75, "tensor": [[-1.46, -0.25, -0.26], [-0.5, -2.16, -0.32], [-0.32, -0.21, -1.63]]}, {"site": "O5", "mean": -1.48, "tensor": [[-1.58, -0.03, -0.38], [0.51, -1.66, -0.14], [-0.48, -0.04, -1.22]]}, {"site": "O6", "mean": -1.63, "tensor": [[-1.42, 0.17, 0.47], [-0.06, -1.55, 0.28], [0.33, 0.25, -1.93]]}, {"site": "O7", "mean": -1.67, "tensor": [[-1.59, -0.06, -0.03], [0.15, -1.4, -0.53], [-0.09, -0.42, -2.04]]}, {"site": "O8", "mean": -1.56, "tensor": [[-2.19, 0.66, -0.06], [-0.07, -1.34, 0.18], [-0.2, 0.35, -1.14]]}, {"site": "O9", "mean": -1.43, "tensor": [[-1.71, 0.39, -0.04], [-0.21, -1.41, 0.45], [-0.1, 0.38, -1.17]]}, {"site": "O10", "mean": -1.71, "tensor": [[-1.64, -0.07, -0.01], [0.11, -1.55, -0.55], [-0.1, -0.5, -1.93]]}, {"site": "O11", "mean": -1.83, "tensor": [[-0.96, 0.04, -0.03], [-0.01, -1.63, 0.33], [0.03, 0.61, -2.9]]}, {"site": "O12", "mean": -1.51, "tensor": [[-1.82, -0.04, -0.4], [0.48, -1.56, -0.19], [-0.43, -0.1, -1.17]]}, {"site": "O13", "mean": -1.7, "tensor": [[-1.52, -0.66, -0.39], [-0.79, -2.3, 0.01], [-0.47, -0.18, -1.29]]}, {"site": "O14", "mean": -1.78, "tensor": [[-1.79, -0.16, 0.29], [-0.37, -1.8, 0.44], [0.29, 0.41, -1.74]]}, {"site": "O15", "mean": -1.84, "tensor": [[-1.21, 0.08, -0.15], [0.03, -1.43, -0.08], [-0.25, -0.07, -2.87]]}, {"site": "O16", "mean": -1.69, "tensor": [[-1.81, -0.71, -0.13], [-0.56, -1.92, 0.34], [-0.12, 0.39, -1.33]]}], "infrared_active_frequencies_cm-1": [57, 64, 71, 80, 90, 94, 99, 107, 109, 114, 125, 127, 132, 133, 142, 150, 156, 157, 164, 179, 188, 192, 198, 204, 214, 224, 241, 243, 248, 255, 259, 277, 282, 299, 309, 328, 333, 338, 350, 427, 429, 436, 439, 455, 464, 489, 494, 523, 536, 537, 553, 554, 564, 570, 590, 612, 622, 624, 630, 916, 919, 931, 934, 942, 954, 960, 966, 996, 1024, 1028, 1075, 1086, 1111, 1116, 1160], "permittivity_that_each_adds": [0.37, 0.17, 0.05, 0.15, 0.02, 0.14, 0.12, 0.08, 0.15, 0.49, 0.09, 0.18, 0.42, 0.03, 0.41, 0.05, 0.05, 0.04, 0.02, 0.03, 0.03, 0.13, 0.03, 0.05, 0.03, 0.04, 0.03, 0.07, 0.03, 0.14, 0.14, 0.03, 0.02, 0.01, 0.13, 0.12, 0.04, 0.03, 0.03, 0.0, 0.03, 0.04, 0.0, 0.0, 0.01, 0.0, 0.0, 0.05, 0.01, 0.0, 0.01, 0.03, 0.0, 0.05, 0.02, 0.02, 0.04, 0.01, 0.05, 0.01, 0.01, 0.01, 0.02, 0.06, 0.03, 0.01, 0.03, 0.04, 0.1, 0.01, 0.04, 0.0, 0.03, 0.04, 0.01], "other_optical_frequencies_cm-1": [45, 50, 63, 65, 71, 76, 80, 89, 89, 91, 97, 100, 102, 109, 115, 128, 134, 145, 150, 154, 158, 167, 181, 188, 193, 206, 209, 227, 229, 237, 241, 254, 259, 268, 274, 283, 291, 307, 330, 337, 350, 358, 410, 430, 441, 450, 453, 467, 474, 487, 526, 533, 539, 550, 558, 569, 570, 594, 616, 623, 627, 640, 917, 919, 930, 935, 940, 951, 963, 966, 999, 1024, 1038, 1055, 1083, 1107, 1114, 1156], "highest_polar_longitudinal_frequency_cm-1": 1181}, "ground_state": {"method": "r²SCAN", "program": "dft", "energy_above_hull_meV_per_atom": 18, "magnetic_order": "ferrimagnetic"}, "notes_on_the_results": {"notes": ["Of the 5.02 that the ions add to the mean permittivity, 0.49 comes from the vibration at 114 cm⁻¹ (kinetic energy 50% O, 25% Ba and 16% Cu), 0.42 from that at 132 cm⁻¹ (42% O, 39% Cu and 11% Ba) and 0.41 from that at 142 cm⁻¹ (39% Cu, 38% O and 15% Ba). The lowest vibration that adds 0.1 or more is at 57 cm⁻¹ (62% Ba, 21% O and 13% Cu), and adds 0.37. The polar vibrations' mean frequency, weighted by what each adds and taken over inverse squares, is 117 cm⁻¹.", "The lowest optical vibration's kinetic energy is 34% O, 31% Cu and 30% Ba, and the highest one's 58% O and 42% P.", "Where the gap without exact exchange is narrow or closed, as it is here, HSE06's electronic permittivity can be far off.", "The structure's symmetry forbids piezoelectricity.", "For comparison, the crystal was relaxed again and calculated wholly in PBEsol, with a U of 7 eV on Cu. Its volume there is 0.5% smaller. Its gap on the k-mesh is then 1.97 eV. That gives a mean electronic permittivity of 3.39 and a static one of 9.06, with the lowest vibration at 35 cm⁻¹. That relaxation, and any run in PBEsol with phonons or Berry phases, count in this record's times, but not in its values.", "The remaining notes are on the crystal's structure and ground state.", "Its opposed Cu moments are equal, as in an antiferromagnet, and it counts as ferrimagnetic only because no symmetry relates their sites.", "Without a U, the gap in r²SCAN of a compound with moments on an open d shell can be several times too narrow."]}, "run_times": {"this_property": ["r²SCAN finite-difference Γ-point phonons with their ground state (52 atoms, 48 k-points, spin-polarised): 4.1 h on 16 vCPUs (Intel Xeon).", "r²SCAN single point with Berry-phase polarisation, 157 runs (52 atoms, 4×4×4 k-mesh, spin-polarised): 99 s to 8.3 min each on 16 vCPUs (Intel Xeon), summing to 8.1 h.", "HSE06 single point (52 atoms, 18 k-points, spin-polarised): 9.8 min on 16 vCPUs (Intel Xeon).", "HSE06 DFPT permittivity and Born charges with their ground state (52 atoms, 18 k-points, further k-points of its own for the field's response, spin-polarised): 46 min on 32 vCPUs (Intel Xeon).", "PBEsol+U single point, 3 runs (52 atoms, spin-polarised): from 20 s (18 k-points) to 62 s (4×4×4 k-mesh) on 16 vCPUs (Intel Xeon), summing to 2.0 min.", "PBEsol+U search for the lowest filling of the orbitals (52 atoms, 8 k-points, spin-polarised, light settings): 82 s on 16 vCPUs (Intel Xeon).", "PBEsol+U relaxation (52 atoms, 18 k-points, spin-polarised, 7 steps): 86 s on 16 vCPUs (Intel Xeon).", "PBEsol+U single point with band energies, 2 runs (52 atoms, 4×4×4 k-mesh, spin-polarised): 2.3 min (bands at 53 k-points) and 2.5 min (bands at 99 k-points) on 16 vCPUs (Intel Xeon).", "PBEsol+U DFPT Γ-point phonons, permittivity and Born charges with their ground state (52 atoms, 3×3×3 k-mesh, further k-points of its own for the field's response, spin-polarised): 58 min on 16 vCPUs (Intel Xeon).", "Together these used 239 vCPU-hours."]}}